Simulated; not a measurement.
{"formula": "V5Zn2", "space_group": "I4/mmm", "property": "Bader charges", "method": {"name": "r²SCAN, with Bader's analysis of the density", "program": "our DFT code", "known_error": "In our tests on over 100 crystals, our DFT code's and VASP's mean charges of an element differed by 0.01 e in the median, and by about 0.3 e at most, in perchlorates, where our DFT code's match a calculation with all the electrons."}, "notes": ["Sites are numbered by element in the order of the structure's list, and are given only where an element's atoms differ by 0.05 e or more.", "A Bader charge is not an oxidation state: in a salt it's usually smaller, and in an alloy it also counts how the atoms share the space.", "Our own script averages the atoms' charges, and gives any maximum of the density on a bond between two like atoms of a non-metal or metalloid to those atoms.", "Electrons between the atoms, as in an electride, count as an atom's unless the density has a maximum there.", "The remaining notes are on the crystal's structure and ground state.", "r²SCAN can give a metal moments that are too large, or that the real one lacks, and can choose the wrong order.", "r²SCAN's large moments on V made several metals' volumes over 5% too large in our tests."], "caution": "The crystal's structure or ground state is in some doubt; see the notes after the results.", "structure": {"cell": {"a": 3.04, "c": 21.13}, "sites": [["V", "2a", 0, 0, 0], ["V", "4e", 0, 0, 0.1356], ["V", "4e", 0, 0, 0.4292], ["Zn", "4e", 0, 0, 0.2856]], "relaxed_in": "r²SCAN", "starting_structure": "a calculated one from the Alexandria database"}, "values": {"mean_charges_e": {"V": 0.15, "Zn": -0.38}, "charges_of_unlike_sites_e": {"V1": 0.19, "V2": 0.2, "V3": 0.08}, "mean_basin_volumes_Å3": {"V": 13.3, "Zn": 15.6}}, "ground_state": {"method": "r²SCAN", "program": "our DFT code", "energy_above_hull_meV_per_atom": 27, "magnetic_order": "antiferromagnetic"}, "notes_on_the_results": {"notes": ["The remaining notes are on the crystal's structure and ground state.", "In its magnetic order, a distortion strains the crystal by up to 0.2%, which is averaged out in the structure that is given."]}, "run_times": {"this_property": ["Our DFT code, r²SCAN single point with Bader charges (14 atoms, 480 k-points, spin-polarised): 45 s on 16 vCPUs (AMD EPYC)."]}}